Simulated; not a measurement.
{"formula": "In4Se3", "space_group": "Pnnm", "property": "relaxed structure and ground state", "method": {"name": "r²SCANh", "program": "dft", "in_general": "The crystal is relaxed with density functional theory in a plane-wave PAW code, using r²SCANh, a hybrid of r²SCAN with a tenth of exact exchange, with spin. DFT starts from a learned potential's guess (PET-MAD or PET-OMat) where that lies near the starting structure, and from the starting structure too where the guess goes far. A few collinear magnetic orders are tried wherever a moment survives, and the relaxation keeps the starting symmetry unless such an order lowers it. All this is at 0 K, for perfectly ordered crystals, without zero-point energy, spin–orbit coupling, a Hubbard U or long-range dispersion forces. Here r²SCAN relaxes each crystal first and searches its magnetic orders. r²SCANh then relaxes it again on a coarser k-mesh, and its energy is corrected to the usual mesh by the change that r²SCAN shows between the two. That leaves an error of about 2 meV per atom in an insulator, and up to 20 in a metal. Where both functionals give a crystal no moments and a gap of over 0.15 eV, and r²SCAN shows that the coarser mesh displaces its structure, that is corrected in the same way."}, "structure": {"cell": {"a": 12.471, "b": 15.739, "c": 4.089}, "sites": [["In", "4g", 0.0305, 0.1906, 0], ["In", "4g", 0.1096, 0.4258, 0], ["In", "4g", 0.1452, 0.0397, 0], ["In", "4g", 0.1573, 0.7115, 0], ["Se", "4g", 0.3442, 0.4343, 0], ["Se", "4g", 0.3483, 0.1012, 0], ["Se", "4g", 0.3556, 0.7719, 0]], "relaxed_in": "r²SCANh", "starting_structure": "a calculated one from the Materials Project", "before_relaxation": {"space_group": "Pnnm", "cell": {"a": 12.485, "b": 15.579, "c": 4.115}, "sites": [["In", "4g", 0.0263, 0.188, 0], ["In", "4g", 0.1069, 0.4247, 0], ["In", "4g", 0.1439, 0.0361, 0], ["In", "4g", 0.1603, 0.7108, 0], ["Se", "4g", 0.343, 0.4293, 0], ["Se", "4g", 0.3472, 0.0988, 0], ["Se", "4g", 0.3599, 0.7705, 0]]}}, "values": {"volume_Å3_per_atom": 28.66, "density_g_per_cm3": 5.76, "formation_energy_eV_per_atom": -0.594, "band_gap_eV": 0.99, "least_direct_gap_eV": 0.99, "magnetic_order": "none"}, "notes_on_the_results": {"notes": ["Relaxed In₄Se₃: space group Pnnm, 28 atoms in the primitive cell, 28.66 Å³ per atom, 5.76 g/cm³", "Neighbours: In1 has 2 In at 2.77 and 2.80 Å and 2 Se at 2.80 Å [2 more Se at 3.67 Å]. In2 has 5 Se (1 at 2.93, 2 at 3.20 and 2 at 3.48 Å) and 1 In at 3.60 Å [2 more Se at 3.87 Å]. In3 and In4 have 3 Se at 2.64 to 2.71 Å and 1 In at 2.77 to 2.80 Å [InSe₃, with angles of 99, 100, 102 and 105°]. Se1 has 3 In (2 at 2.64 and 1 at 2.93 Å). Se2 has 5 In (2 at 2.68, 1 at 2.71 and 2 at 3.48 Å). Se3 has 5 In (1 at 2.65, 2 at 2.80 and 2 at 3.20 Å).", "Formation energy: −0.594 eV per atom, from tetragonal In (space group I4/mmm) and trigonal Se (space group P3_121).", "Magnetism: no moments.", "r²SCAN had relaxed the crystal to 28.61 Å³ per atom.", "Band gap (r²SCANh): 0.99 eV, direct, at Γ. On this structure r²SCAN's gap is 0.61 eV, and direct."]}, "run_times": {"this_calculation": ["r²SCAN single point, 2 runs (28 atoms, 12 k-points): 16 s and 45 s (spin-polarised) on 4 vCPUs.", "r²SCAN single point (28 atoms, 64 k-points): 20 s on 16 vCPUs (AMD EPYC).", "r²SCAN relaxation, 2 runs (28 atoms): 96 s (24 k-points, 8 steps) and 97 s (60 k-points, 2 steps) on 4 vCPUs (Intel Xeon).", "r²SCANh relaxation (28 atoms, 12 k-points, 9 steps): 8.6 min on 32 vCPUs (Intel Xeon).", "r²SCAN single point with band energies, 2 runs (28 atoms, 32 k-points): 16 s (bands at 4 k-points) and 35 s (bands at 70 k-points) on 16 vCPUs (AMD EPYC).", "r²SCANh single point (28 atoms, 10 k-points): 23 s on 32 vCPUs (AMD EPYC).", "r²SCANh single point with band energies (28 atoms, 10 k-points, bands at 3 k-points): 42 s on 32 vCPUs (AMD EPYC).", "Together these used 5.8 vCPU-hours."]}}